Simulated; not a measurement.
{"formula": "K3Y2SbTe6", "space_group": "C2/m", "property": "refractive index and optical absorption", "method": {"name": "r²SCAN+rVV10 by independent particles, moved to HSE06's gap, without excitons, local fields, phonons or spin–orbit coupling", "program": "dft", "known_error": "In our tests on 54 crystals with direct gaps over 1.2 eV, it missed the refractive index measured below the gap by 3% on average, while Abbe numbers were about a quarter too high, and absorption near the edge was often only half the measured."}, "notes": ["If p, d or f levels of Sb and Te form a band edge, spin–orbit coupling mixes them, which can shrink the spread between polarisations.", "The onsets share the error of HSE06's gap. In our tests on 150 semiconductors to which it gave 1 to 4 eV, HSE06 missed the measured gap by 0.3 eV on average, and was up to about 1 eV too narrow in ionic ones.", "Coordinates of k are in the reciprocal axes of the conventional cell.", "The remaining notes are on the crystal's structure and ground state.", "The gap in r²SCAN+rVV10 is typically 20 to 30% too narrow, by our tests.", "With spin–orbit coupling a gap in r²SCAN+rVV10 is usually too narrow, so it needn't be nearer the real one than the gap without."], "caution": "Some of these results are doubtful; see the notes after them.", "structure": {"cell": {"a": 7.752, "b": 13.426, "c": 8.488, "beta": 107.72}, "sites": [["K", "2a", 0, 0, 0], ["K", "4g", 0, 0.3336, 0], ["Y", "4h", 0, 0.1667, 0.5], ["Sb", "2d", 0, 0.5, 0.5], ["Te", "4i", 0.2383, 0, 0.7099], ["Te", "8j", 0.2359, 0.3341, 0.7101]], "relaxed_in": "r²SCAN+rVV10", "starting_structure": "a calculated one from the Alexandria database"}, "values": {"refractive_index_at_long_wavelengths": 2.77, "electronic_permittivity": 7.68, "refractive_index_at_589_nm": 3.28, "refractive_index_at_589_nm_by_polarisation": {"perpendicular to the ab plane": 2.89, "along b": 3.46, "along a": 3.46}, "birefringence_at_long_wavelengths": 0.274, "birefringence_at_589_nm": 0.568, "abbe_number": null, "onset_of_direct_absorption_at_1_per_μm_eV": 2.57, "onset_above_band_gap_eV": 0.11, "onset_of_direct_absorption_at_10_per_μm_eV": 2.6, "direct_absorption_at_589_nm_per_μm": 0, "efficiency_of_an_ideal_solar_cell_0.5_μm_thick_by_direct_absorption_percent": 10.6}, "ground_state": {"method": "r²SCAN+rVV10", "program": "dft", "energy_above_hull_meV_per_atom": 1, "magnetic_order": "none"}, "notes_on_the_results": {"notes": ["Every transition is moved up by 0.35 eV, which makes the least direct gap 2.57 eV, as in HSE06. The band gap in HSE06 is 2.46 eV, and without phonons nothing is absorbed between the two.", "The transition across r²SCAN+rVV10's least direct gap, at a point near k = (0.01, 0.51, 0.01), is allowed: its Kane energy 2|p|²/m is 1.95 eV, as a mean over polarisations.", "Some polarisation reaches 1 per μm at 2.57 eV, and at 2.80 eV all of them do, a spread of 0.23 eV. The first polarisation lies along b and the last perpendicular to the ab plane, 90° apart.", "Up to 10 eV, the mean ε₂, smoothed by 0.1 eV, has peaks of 11 at 2.9 eV, 16 at 3.6 eV, 7.3 at 5.3 eV and 7.1 at 6.6 eV.", "The mean index rises by 1.0926 from 656 to 486 nm, for an Abbe number of 2.1, which doesn't count, since the crystal absorbs at or near those wavelengths.", "Sunlight (AM1.5G) offers 6.7 mA/cm² above the band gap of 2.46 eV, of which a film 500 nm thick on a mirror, with no reflection at its front, absorbs 5.3 by direct transitions. With only the radiative loss of a perfect absorber with that gap, a film's efficiency would be 10.6%.", "Spin–orbit coupling, which is left out, narrows the least direct gap by 0.19 eV, and may move the onsets by as much."]}, "run_times": {"this_property": ["HSE06 single point with band energies (12 atoms, 3×3×3 k-mesh, bands at 9 k-points): 50 s on 16 vCPUs (Intel Xeon).", "r²SCAN+rVV10 single point with independent-particle optics (12 atoms, 45 k-points, 162 bands, k·p interpolation between the k-points): 3.0 min on 4 vCPUs (Intel Xeon).", "r²SCAN+rVV10 single point with independent-particle optics (12 atoms, 45 k-points, 1 k-point for the optics, 35 empty bands): 62 s on 4 vCPUs (Intel Xeon).", "Together these used 30 vCPU-minutes."]}}